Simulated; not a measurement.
{"formula": "K2PuSbTe4", "space_group": "P2/m", "property": "magnetic ordering temperature, exchange couplings and magnons", "method": {"name": "r²SCAN+rVV10 fit to collinear orders' energies, with a classical Monte Carlo", "program": "The DFT code and UppASD 6.0.2", "known_error": "Our tests had too few crystals with such spins to give its error."}, "notes": ["These values belong to the calculated collinear order, which may well not be the real one, and another order would have others.", "The couplings are from the energies of collinear orders, with the relaxed crystal held. 16 runs were made, in cells of up to 32 atoms. The k-meshes have 18 to 48 points.", "The Curie–Weiss temperature is much rougher than an ordering temperature, and can have the wrong sign where couplings compete.", "With the same couplings, quantum spins S would have mean-field and Curie–Weiss temperatures (S + 1)/S times as large as these classical ones.", "The remaining notes are on the crystal's structure and ground state.", "A partly filled 5f shell has several states in r²SCAN, and a calculation can end in one that is up to 0.1 eV per atom above the lowest, with another gap and another ranking of the magnetic orders.", "The ground state's two gaps alone don't show whether spin–orbit coupling has inverted the bands.", "With moments on an open 5f shell, the gap in r²SCAN+rVV10 was typically one to two thirds of HSE06's in our tests, both without spin–orbit coupling, which may narrow them.", "With spin–orbit coupling a gap in r²SCAN+rVV10 is usually too narrow, unless the bands are inverted, so it needn't be nearer the real one than the gap without.", "r²SCAN+rVV10 can choose the wrong magnetic order, or give one to a crystal that really has none."], "caution": "Some of these results are doubtful; see the notes after them.", "structure": {"cell": {"a": 7.903, "b": 4.508, "c": 8.481, "beta": 107.87}, "sites": [["K", "1a", 0, 0, 0], ["K", "1e", 0.5, 0.5, 0], ["Pu", "1f", 0, 0.5, 0.5], ["Sb", "1g", 0.5, 0, 0.5], ["Te", "2m", 0.2429, 0, 0.7116], ["Te", "2n", 0.2683, 0.5, 0.2888]], "relaxed_in": "r²SCAN+rVV10", "starting_structure": "a calculated one from the Alexandria database"}, "values": {"curie_temperature_K": null}, "ground_state": {"method": "r²SCAN+rVV10", "program": "dft", "energy_above_hull_meV_per_atom": 6, "magnetic_order": "ferromagnetic", "kind_of_order_is_decided_in_this_method": false}, "notes_on_the_results": {"notes": ["The fit is too poor for any of the figures below to be given as a value. Such a misfit comes from couplings of more than two spins, from orbitals that are filled differently in different orders, or from longer couplings than could be fitted.", "They are fitted to E = −Σ J e·e over pairs of unit vectors, so a positive J favours parallel spins. There are 5 couplings, out to 9.1 Å, which take in those of longer bonds. Of the couplings, 4 are too small to tell from none, and taken as none. The fit misses the energies by 0.79 meV per spin, where those energies span 9.2 meV per spin. The spins are Pu 5.0 μB, by the orders' net moments. Spin–orbit coupling is left out, and the functional describes the f moments of Pu badly, so what follows may be far from the truth.", "The chief couplings in meV, each with the first atom's number of such neighbours: Pu–Pu +4.21 (2 at 4.51 Å).", "All of one atom's couplings add up to: Pu +8.42 meV.", "In the model this order is stable against every small turn, so no spiral, canting or other order lies lower.", "In a classical Monte Carlo (UppASD) it orders at 1.0 K, against 33 K in mean field. Its couplings of over a twentieth of the strongest join the spins only into chains. The Monte Carlo's figure then rests on what little holds the order together, and on the shape of the sample that was simulated, so it isn't given as a value. Whether and where the real crystal orders would also depend on quantum fluctuations and on the anisotropy, which is left out. The Curie–Weiss temperature is +33 K for these classical spins.", "Magnons, by UppASD's linear spin-wave theory without anisotropy: their band is 6.7 meV wide, and some spins twist almost freely, at least in one direction, so no stiffness is given for the long waves.", "The remaining notes are on the crystal's structure and ground state.", "The ground state's moments on plutonium are the spins alone, without the orbital moments that spin–orbit coupling brings. The real moments on plutonium, and their order, may be quite different, or they may vanish.", "The magnetic order is undecided, since the lowest states are too close to rank with confidence.", "The gap depends on the order: in r²SCAN+rVV10 and on the same k-points, another state, with opposed spins and no net moment, has a gap that is 0.09 eV wider."]}, "run_times": {"this_property": ["r²SCAN+rVV10 single point, 16 runs (spin-polarised): from 2.4 min (16 atoms, 36 k-points) to 21 min (32 atoms, 18 k-points) on 16 vCPUs (Intel Xeon), summing to 80 min.", "UppASD, classical Heisenberg Monte Carlo temperature scan with the model's ground state and spin waves (1 spin and 1 coupling per cell, supercells of some thousands of spins): 20 s on 16 vCPUs (Intel Xeon).", "Together these used 22 vCPU-hours."]}}